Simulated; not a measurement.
{"step": "CH3C(C)C(CH2)(CH3)O* → CH3C(C)C(CH)(CH3)O* + H*", "face": "Ru(0001)", "about": "Part of a network of reactions for the thermal atomic layer deposition of Ru on itself. The slab was cut from the crystal at rev-vdW-DF2's lattice (a = 2.711, c = 4.276 Å), and is 6.4 Å thick, with its lowest 50% of atoms held. In rev-vdW-DF2's tests of this slab with Cl, CO and an adatom, a finer k-mesh than the energies' moved an energy of adsorption by up to 0.01 eV (0.5%), a wider cell (where the site was the same) by 0.01 eV (0.6%), and more held layers by 0.07 eV (3.3%), where the percentages are of those energies' mean size.", "method": "Plane-wave PAW DFT in our DFT code. rev-vdW-DF2 made the structures and vibrations, from starts that learned potentials proposed, and r²SCAN+rVV10, optB88-vdW and RPBE are single points on those structures. optB88-vdW is close kin to rev-vdW-DF2, so their agreement shows little, and RPBE has no dispersion, so it binds large fragments too weakly. A star marks what is adsorbed. Each fragment is alone in its cell on a clean face, where a film that grows is crowded and rough. Energies are electronic, with no zero-point energy unless they say so. The slab is Ru64, with its lowest 32 atoms held, in a cell of 1.02 nm² by 25 Å, with a dipole correction. Its k-mesh is 2×2 shifted for structures and 3×3 shifted for energies, which are extrapolated from a Gaussian smearing of 0.2 eV. Each energy had a search for lower electronic states. rev-vdW-DF2's also tested for a magnet, and the other methods have spin only where it found one. Wavenumbers are with the slab held still, so by the reduced mass the stretch of a bond to one of its atoms is too low, by up to about half where that atom is much the lighter. Reactants and products are each at their lowest found, and apart, from runs that aren't among those timed here. Atoms count as bonded within 1.22 times the sum of their covalent radii plus 0.1 Å, and hollows of different stacking aren't told apart.", "search": "The learned potential PET-MAD began 18 scans and 40 guesses with the bonds half made, and refined the lowest, which it also tried at 24 other places. Another learned potential climbed from 32 copies of the lowest tops. DFT tried 4 of the lowest paths, and a lower one may exist. Moves between sites and conformers are taken to be faster than the step. One calculator jumped between all these structures, which is the likely cause of any warning on its trajectory's energy.", "known_errors": ["Against 15 barriers of small molecules on Ru, Rh, Ir and NiAl, derived from measurements (three are those of functionals that match molecular beams, one of them RPBE), the mean absolute error was 0.41 eV (46% of the mean size) in rev-vdW-DF2, 0.50 (55%) in r²SCAN+rVV10, 0.35 (39%) in optB88-vdW and 0.16 (18%) in RPBE. On average rev-vdW-DF2 put the 7 from the gas 0.56 eV (77%) too low, the 5 splittings on the surface 0.29 eV (31%) too low and the 3 recombinations 0.28 eV (22%) too high. In rev-vdW-DF2, 29 differences between them of over 0.2 eV (0.87 on average) were 58% off, and 86% had the right sign. So rev-vdW-DF2 missed our pass mark (0.2 eV and 25%, with differences under 50% off and 85% right in sign). RPBE met it. Trends between faces are barely tested. No measured case had a halogen, a precursor or a large ligand, or was on Mo or a silicide.", "A random 162 steps were searched again on PET-MAD alone, about three times as hard and from another seed. In rev-vdW-DF2 its top was over 0.1 eV lower (about 14% of a typical barrier) in 24, and that much higher in 11. Only 10 of the lower ones were converged saddles that lead to the products, and those were at most 0.5 eV lower.", "As a test of the program alone, VASP made r²SCAN+rVV10 single points on the same structures for 1099 steps of smaller fragments without spin. Its barriers differed from our DFT code's by a mean 0.004 eV (0.6% of their mean size), and by at most 0.03."], "outcome": "The top is a saddle that was converged on DFT's forces, with a negative curvature along its mode. DFT relaxations from its two sides gave the structures before and after it. Those could stop at 0.05 eV/Å, so either may be a shelf and no true minimum.", "top_above_the_reactants_eV": {"rev-vdW-DF2": 0.59, "r²SCAN+rVV10": 0.63, "optB88-vdW": 0.64, "RPBE": 0.63, "range": "0.05 eV, 8% of their mean size (0.05 eV without RPBE)"}, "reaction_energy_eV": {"rev-vdW-DF2": -0.08, "r²SCAN+rVV10": -0.07, "optB88-vdW": 0.01, "RPBE": -0.05, "range": "0.09 eV, of values near zero (0.09 eV without RPBE)", "signs": "too near zero to tell"}, "rates": {"about": "By transition-state theory, at kT/h over the highest in free energy of the top and the two sides, with no tunnelling, diffusion or count of equivalent paths. Where two fragments meet, a constant is per site, and is to be multiplied by both coverages. The adsorbate's atoms vibrate harmonically on a rigid slab, with imaginary modes and those under 50 cm⁻¹ raised to that, which understates the entropy of what is loosely bound.", "°C": [200, 300, 400], "forward": {"rev-vdW-DF2_zero_point_change_to_the_top_eV": -0.14, "rev-vdW-DF2_prefactor_over_the_top_at_300_°C_per_s": "6.9e+12", "log10_rate_constant_per_s": {"rev-vdW-DF2": [8.1, 9.0, 9.6], "r²SCAN+rVV10": [7.6, 8.6, 9.3], "optB88-vdW": [7.5, 8.5, 9.2], "RPBE": [7.6, 8.5, 9.2], "range": [0.6, 0.5, 0.4], "range_without_RPBE": [0.6, 0.5, 0.4]}}, "backward": {"rev-vdW-DF2_zero_point_change_to_the_top_eV": 0.01, "rev-vdW-DF2_prefactor_over_the_top_at_300_°C_per_s": "6.9e+12", "log10_rate_constant_per_s": {"rev-vdW-DF2": [5.6, 6.9, 7.8], "r²SCAN+rVV10": [5.2, 6.5, 7.5], "optB88-vdW": [6.0, 7.2, 8.1], "RPBE": [5.3, 6.7, 7.6], "range": [0.8, 0.7, 0.6], "range_without_RPBE": [0.8, 0.7, 0.6]}}}, "in_rev-vdW-DF2": {"apart": {"CH3C(C)C(CH2)(CH3)O*": "C to 3 Ru; C to 1 Ru; C to 2 Ru; O to 2 Ru", "CH3C(C)C(CH)(CH3)O*": "C to 3 Ru (×2); C to 1 Ru; O to 2 Ru", "H*": "H to 3 Ru"}, "along_the_path": {"before": {"eV_against_the_top_on_the_structures_mesh": -0.6, "parting_C8–H10_Å": 1.13, "bonded": "C to 3 Ru; C to 1 Ru; C to 2 Ru; O to 2 Ru"}, "top": {"eV_against_the_top_on_the_structures_mesh": 0.0, "parting_C8–H10_Å": 1.7, "bonded": "C to 3 Ru; C to 1 Ru; C to 2 Ru; H to 1 Ru; O to 2 Ru"}, "after": {"eV_against_the_top_on_the_structures_mesh": -0.47, "parting_C8–H10_Å": 2.95, "bonded": "C to 3 Ru; C to 1 Ru; C to 2 Ru; H to 3 Ru; O to 2 Ru"}}, "at_the_top": {"bonds_to_the_slab_Å": {"C1–Ru(s)": [1.98, 2.02, 2.08], "C2–Ru(s)": [2.21], "C8–Ru(s)": [2.09, 2.13], "H10–Ru(s)": [1.67], "O15–Ru(s)": [2.06, 2.15]}, "own_bonds_Å": {"C1–C2": 1.43, "C2–C3": 1.51, "C2–C7": 1.52, "C7–C8": 1.56, "C7–C11": 1.52, "C7–O15": 1.5}, "bader_charge_e": -1.27, "bader_charges_e": {"C1": -0.49, "C2": -0.08, "C3": 0.03, "C7": 0.39, "C8": -0.31, "C11": 0.03, "O15": -0.89}, "work_function_eV": {"clean": 5.3, "with_it": 4.47}, "d_band_centre_of_the_bonded_atoms_when_clean_eV": -1.46, "largest_move_of_a_slab_atom_Å": 0.18, "wavenumbers_cm-1": "818i 126 138 166 230 251 271 278 298 335 346 395 472 494 516 544 567 600 611 691 738 849 868 954 1001 1018 1048 1096 1127 1221 1293 1343 1349 1408 1418 1433 1435 1799 2908 2923 2946 2966 2985 3020 3023", "structure_Å": "C1 0.00 0.00 1.27; C2 -0.22 1.13 2.12; C3 0.82 1.64 3.08; H4 0.73 1.14 4.06; H5 1.83 1.44 2.69; H6 0.72 2.73 3.23; C7 -1.69 1.43 2.43; C8 -2.22 2.72 1.76; H9 -2.93 3.26 2.42; H10 -0.98 3.88 1.76; C11 -2.07 1.30 3.90; H12 -1.58 2.09 4.49; H13 -3.15 1.41 4.01; H14 -1.77 0.32 4.29; O15 -2.49 0.39 1.70; Ru(s) 1.35 -0.81 0.08; Ru(s) -0.04 1.62 -0.03; Ru(s) -1.51 -0.77 0.17; Ru(s) -1.44 3.89 0.16; Ru(s) -2.88 1.63 0.10"}}, "run_times": ["a search for a fragment's poses with the learned potential PET-MAD (79 atoms): 441 s on 16 vCPUs (AMD EPYC).", "a search for a step's saddles with the learned potential PET-MAD (79 atoms): 551 s on 16 vCPUs (Intel Xeon).", "rev-vdW-DF2 search for a saddle and its ends in our DFT code, with the learned potential PET-MAD choosing the steps, 2 runs (79 atoms): 253 to 528 s each on 16 vCPUs (AMD EPYC).", "rev-vdW-DF2 relaxation of a slab in our DFT code (64 atoms): 29 s on 16 vCPUs (AMD EPYC).", "rev-vdW-DF2 single point on a slab in our DFT code, with a search for lower electronic states, 3 runs (64 to 79 atoms): 18 to 319 s each on 16 vCPUs (AMD EPYC).", "r²SCAN+rVV10 single point on a slab in our DFT code, with a search for lower electronic states, 2 runs (64 to 79 atoms): 115 to 128 s each on 16 vCPUs (AMD EPYC).", "optB88-vdW single point on a slab in our DFT code, with a search for lower electronic states, 2 runs (64 to 79 atoms): 35 to 71 s each on 16 vCPUs (AMD EPYC).", "RPBE single point on a slab in our DFT code, with a search for lower electronic states, 2 runs (64 to 79 atoms): 31 to 42 s each on 16 vCPUs (AMD EPYC).", "searches for saddles and their ends with a learned potential, and not DFT (79 atoms): 15 s on one shared H100.", "rev-vdW-DF2 force constants of an adsorbate by finite differences in our DFT code, 3 runs (79 atoms): 417 to 596 s each on 16 vCPUs (AMD EPYC)."]}